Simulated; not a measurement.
{"step": "SiH2I2* → SiH2I* + I*", "covered_by": "I*, 7 in the cell, or 6.3 a nm²", "face": "CoSi₂(111)", "about": "Part of a network of reactions for the thermal atomic layer deposition of CoSi2 on itself. The slab was cut from the crystal at rev-vdW-DF2's lattice (a = 5.349 Å), and is 10.7 Å thick, with its lowest 50% of atoms held and Si outermost. In rev-vdW-DF2 it had the lowest surface energy of 18 endings of 9 low-index faces that aren't polar, each in its smallest cell, at chemical potentials midway between those of the film's equilibria with its two neighbouring solids. In rev-vdW-DF2's tests of this slab with Cl, CO and an adatom, a finer k-mesh than the energies' moved an energy of adsorption by up to 0.02 eV (1.6%), a wider cell (where the site was the same) by 0.01 eV (1.2%), and more held layers by 0.09 eV (7.5%), where the percentages are of those energies' mean size.", "method": "Plane-wave PAW DFT in our DFT code. rev-vdW-DF2 made the structures and vibrations, from starts that learned potentials proposed, and r²SCAN+rVV10, optB88-vdW and RPBE are single points on those structures. optB88-vdW is close kin to rev-vdW-DF2, so their agreement shows little. RPBE has no dispersion, so it binds large fragments too weakly, to the slab and to each other. A star marks what is adsorbed. Energies are electronic, with no zero-point energy unless they say so. PET-MAD ran with D3 dispersion. The slab is Co36Si72, with its lowest 54 atoms held, in a cell of 1.12 nm² by 30 Å, with a dipole correction. Its k-mesh is 2×2 shifted for structures and 3×3 shifted for energies, which are extrapolated from a Gaussian smearing of 0.2 eV. Each energy had a search for lower electronic states. rev-vdW-DF2's also tested for a magnet, and the other methods have spin only where it found one. In a bond or a structure the slab's atoms are marked (s) and the layer's (l), and z is from the slab's highest atom under the layer alone. Atoms count as bonded within 1.22 times the sum of their covalent radii plus 0.1 Å, and hollows of different stacking aren't told apart. Wavenumbers are with the slab held still, so by the reduced mass the stretch of a bond to one of its atoms is too low, by up to about half where that atom is much the lighter. The layer is held still too, so the stretch of a heavy atom's bond to one of its light atoms can be several times too low. The layer's copies are spectators, and whatever the equation names is added to them. Every structure has that same count, which stay whole on the slab but are arranged anew, and its energy is taken against the layer alone, as its own search arranged it, which needn't be the lowest way. What is added can squeeze the spectators into the rest of a small cell, which can cost more than on a wide face at this coverage. Only a metal atom that is added, bare or in a complex, may bond to spectators, and not if one of its ligands is their like. Any other bond to one counts as another species, and so as another step. Whether such a layer would form, or last at a process's temperature, isn't tested here. Each reactant and product is at its lowest found, in a cell of its own with the whole layer. But SiH2I2* was sought by landing the free molecule, so a lower form may lie behind a barrier. A path may pass through such a form, and the values still count from the given one.", "the_layer_alone_in_rev-vdW-DF2": {"copies_by_their_bonds": {"I to 1 Co and 1 Si": 7}}, "search": "The learned potential PET-MAD began 18 scans and 40 guesses with the bonds half made, tried tops in 160 further arrangements of the spectators, and refined the lowest. DFT tried 1 of its lowest paths, and a lower one may exist. Moves between sites, of the spectators too, are taken to be faster than the step.", "known_errors": ["Against 15 barriers of small molecules on Ru, Rh, Ir and NiAl, derived from measurements (three are those of functionals that match molecular beams, one of them RPBE), the mean absolute error was 0.41 eV (46% of the mean size) in rev-vdW-DF2, 0.50 (55%) in r²SCAN+rVV10, 0.35 (39%) in optB88-vdW and 0.16 (18%) in RPBE. On average rev-vdW-DF2 put the 7 from the gas 0.56 eV (77%) too low, the 5 splittings on the surface 0.29 eV (31%) too low and the 3 recombinations 0.28 eV (22%) too high. In rev-vdW-DF2, 29 differences between them of over 0.2 eV (0.87 on average) were 58% off, and 86% had the right sign. So rev-vdW-DF2 missed our pass mark (0.2 eV and 25%, with differences under 50% off and 85% right in sign). RPBE met it. Trends between faces are barely tested. No measured case had a halogen, a precursor or a large ligand, or was on Mo or a silicide.", "That check is of clean faces. Among spectators only two values were checked, water's binding among O on Ru and CO's barrier to burning among O on Rh (with 0.44 of a layer, against the measured 0.5), and the mean absolute error was 0.18 eV (20% of the mean size) in rev-vdW-DF2, 0.33 (37%) in r²SCAN+rVV10, 0.18 (21%) in optB88-vdW and 0.27 (30%) in RPBE. These are too few for a pass.", "A lower arrangement may exist. A fragment that is no step's reactant has seldom had such a start.", "Of 161 random states and tops on covered faces, a search twice as long from another seed found one lower by over 0.1 eV for 29 (18%), by 1.12 eV at most, and only a higher one for 25. It found one for 1 of the 2 that had none.", "In 14 random cases with no spin in the narrower cells, VASP's r²SCAN+rVV10 gave the saddles' heights over their two ends within 0.008 eV of this program's on average (1.0% of their mean size), and 0.04 eV at worst."], "outcome": "The top is a saddle that was converged on DFT's forces, with a negative curvature along its mode. DFT relaxations from its two sides gave the structures before and after it. Those could stop at 0.05 eV/Å, so either may be a shelf and no true minimum.", "top_above_the_reactants_eV": {"covered": {"rev-vdW-DF2": 1.1, "r²SCAN+rVV10": 1.21, "optB88-vdW": 1.26, "RPBE": 1.83, "range": "0.73 eV, 54% of their mean size (0.16 eV without RPBE)"}, "clean": {"rev-vdW-DF2": 0.34, "r²SCAN+rVV10": 0.24, "optB88-vdW": 0.46, "RPBE": 0.57}}, "top_above_the_free_molecule_eV": {"covered": {"rev-vdW-DF2": 0.58, "r²SCAN+rVV10": 0.55, "optB88-vdW": 0.64, "RPBE": 2.33, "range": "1.78 eV, 174% of their mean size (0.09 eV without RPBE)", "signs": "agree"}, "clean": {"rev-vdW-DF2": -0.19, "r²SCAN+rVV10": -0.29, "optB88-vdW": -0.17, "RPBE": 0.8}}, "top_above_the_products_eV": {"covered": {"rev-vdW-DF2": 1.03, "r²SCAN+rVV10": 1.44, "optB88-vdW": 0.86, "RPBE": 0.59, "range": "0.85 eV, 87% of their mean size (0.58 eV without RPBE)"}, "clean": {"rev-vdW-DF2": 1.67, "r²SCAN+rVV10": 1.81, "optB88-vdW": 1.61, "RPBE": 1.6}}, "reaction_energy_eV": {"covered": {"rev-vdW-DF2": 0.07, "r²SCAN+rVV10": -0.23, "optB88-vdW": 0.4, "RPBE": 1.24, "range": "1.47 eV, 303% of their mean size (0.63 eV without RPBE)", "signs": "differ"}, "clean": {"rev-vdW-DF2": -1.33, "r²SCAN+rVV10": -1.57, "optB88-vdW": -1.15, "RPBE": -1.03}}, "rates": {"about": "By transition-state theory, at kT/h over the highest in free energy of the top and the two sides, with no tunnelling, diffusion or count of equivalent paths. Where two fragments meet, a constant is per site, and is to be multiplied by both coverages. The adsorbate's atoms vibrate harmonically on a rigid slab, with imaginary modes and those under 50 cm⁻¹ raised to that, which understates the entropy of what is loosely bound. They leave out the layer's own vibrations and the entropy of its arrangements.", "°C": [200, 300, 400], "forward": {"rev-vdW-DF2_zero_point_change_to_the_top_eV": -0.03, "rev-vdW-DF2_prefactor_over_the_top_at_300_°C_per_s": "2.2e+12", "log10_rate_constant_per_s": {"rev-vdW-DF2": [0.9, 2.9, 4.3], "r²SCAN+rVV10": [-0.3, 1.9, 3.5], "optB88-vdW": [-0.8, 1.5, 3.1], "RPBE": [-6.8, -3.5, -1.1], "range": [7.7, 6.4, 5.4], "range_without_RPBE": [1.7, 1.4, 1.2]}}, "backward": {"rev-vdW-DF2_zero_point_change_to_the_top_eV": -0.03, "rev-vdW-DF2_prefactor_over_the_top_at_300_°C_per_s": "1.5e+13", "log10_rate_constant_per_s": {"rev-vdW-DF2": [2.5, 4.4, 5.7], "r²SCAN+rVV10": [-1.9, 0.8, 2.7], "optB88-vdW": [4.3, 5.9, 7.0], "RPBE": [7.2, 8.2, 9.0], "range": [9.1, 7.4, 6.3], "range_without_RPBE": [6.2, 5.1, 4.3]}}, "from_the_gas": {"about": "Of an ideal gas that is trapped at every collision, and then either leaves or takes this step, on 15 sites a nm². It assumes a free way to where the path begins, which may be a ready hole in the layer, so the real chance may be orders of magnitude lower.", "collisions_per_site_and_s_at_10_Pa": [4800.0, 4400.0, 4000.0], "log10_chance_per_collision_if_the_way_in_is_free": {"rev-vdW-DF2": [-11.1, -9.8, -8.9], "r²SCAN+rVV10": [-10.8, -9.6, -8.7], "optB88-vdW": [-11.8, -10.4, -9.4], "RPBE": [-29.8, -25.3, -22.1], "range": [19.0, 15.7, 13.4], "range_without_RPBE": [1.0, 0.8, 0.7]}}}, "in_rev-vdW-DF2": {"apart": {"SiH2I2*": "it lies clear of the slab", "I*": "I to 1 Co and 1 Si", "SiH2I*": "Si to 1 Co and 2 Si"}, "along_the_path": {"before": {"eV_against_the_top_on_the_structures_mesh": -1.08, "parting_Si2–I5_Å": 2.46, "bonded": "it lies clear of the slab"}, "top": {"eV_against_the_top_on_the_structures_mesh": 0.0, "parting_Si2–I5_Å": 2.74, "bonded": "Si to 1 Si; I to 1 Si"}, "after": {"eV_against_the_top_on_the_structures_mesh": -0.71, "parting_Si2–I5_Å": 3.74, "bonded": "Si to 1 Si; I to 1 Si"}}, "at_the_top": {"bonds_to_the_slab_Å": {"Si2–Si(s)": [2.83], "I5–Si(s)": [2.88]}, "own_bonds_Å": {"I1–Si2": 2.54, "Si2–H3": 1.48, "Si2–H4": 1.48, "Si2–I5": 2.74}, "bader_charge_e": -0.23, "bader_charges_e": {"I1": -0.51, "Si2": 1.84, "H3": -0.58, "H4": -0.6, "I5": -0.37}, "work_function_eV": {"the_layer_alone": 4.33, "with_it": 4.76}, "wavenumbers_cm-1": "165i 27 39 51 67 72 86 221 250 549 654 673 710 2075 2206", "to_the_nearest_spectators_Å": ["H4–I(l) 2.83", "I5–I(l) 3.63", "I5–I(l) 3.78"], "structure_Å": "I1 0.00 0.00 4.65; Si2 0.77 0.94 2.41; H3 -0.39 1.82 2.14; H4 2.08 0.25 2.37; I5 2.12 3.27 2.92; Si(s) -0.39 -0.11 0.05; Si(s) 1.53 3.16 0.10; I(l) 2.58 -2.51 2.05; I(l) -1.31 4.07 2.05; I(l) 4.65 0.61 2.01"}}, "notes": ["In RPBE the reactant lies above the free molecule at this structure, so barriers and rates from that state mean little there."], "run_times": ["a search for a fragment's layers with the learned potential PET-MAD (119 atoms): 2,226 s on 16 vCPUs (AMD EPYC).", "anneals by molecular dynamics, and relaxations with a learned potential, and not DFT (115 atoms): 109 s on one shared H100.", "relaxations with a learned potential, and not DFT (115 atoms): 2 s on one shared H100.", "rev-vdW-DF2 relaxation of a slab in our DFT code, 5 runs (115 atoms): 82 to 118 s each on 16 vCPUs (AMD EPYC).", "rev-vdW-DF2 single point on a slab in our DFT code, with a search for lower electronic states, 4 runs (115 to 120 atoms): 57 to 503 s each on 16 vCPUs (AMD EPYC, Intel Xeon).", "a search for a fragment's poses with the learned potential PET-MAD (113 atoms): 597 s on 16 vCPUs (AMD EPYC).", "a search for a step's saddles with the learned potential PET-MAD, 2 runs (113 to 120 atoms): 3,750 to 5,346 s each on 16 vCPUs (AMD EPYC, Intel Xeon).", "a search for a fragment's poses among spectators with the learned potential PET-MAD (120 atoms): 849 s on 16 vCPUs (Intel Xeon).", "rev-vdW-DF2 search for a saddle and its ends in our DFT code, with the learned potential PET-MAD choosing the steps (120 atoms): 1,331 s on 16 vCPUs (Intel Xeon).", "r²SCAN+rVV10 single point on a slab in our DFT code, with a search for lower electronic states, 2 runs (115 to 120 atoms): 259 to 408 s each on 16 vCPUs (AMD EPYC, Intel Xeon).", "optB88-vdW single point on a slab in our DFT code, with a search for lower electronic states, 2 runs (115 to 120 atoms): 78 to 125 s each on 16 vCPUs (Intel Xeon).", "RPBE single point on a slab in our DFT code, with a search for lower electronic states, 2 runs (115 to 120 atoms): 41 to 146 s each on 16 vCPUs (AMD EPYC, Intel Xeon).", "rev-vdW-DF2 force constants of an adsorbate by finite differences in our DFT code (120 atoms): 1,328 s on 16 vCPUs (Intel Xeon)."]}